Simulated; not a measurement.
{"property": "core-level binding energies and their shifts (XPS)", "surface": "bare wurtzite ZnO(10-10)", "species": "What this step leaves on the surface.", "step": "Dissociative adsorption, on bare wurtzite ZnO(10-10): N₂H₄ dissociates at a bond to H", "equation": "N₂H₄ → NHNH₂* + H*", "notation": "A star marks what is bound to the surface.", "molecules": ["N₂H₄, hydrazine"], "structure_from": "r²SCAN+rVV10 in our DFT code relaxed it, after a search with a learned potential. In that functional the step's energy is -1.72 eV, where a negative one is downhill. That doesn't show that the step occurs, and the product may have lower forms.", "series": ["Core levels after a step on several surfaces: N₂H₄ dissociates at a bond to H, changing the surface", "Core levels after a step on bare wurtzite ZnO(10-10): HY dissociates at a bond to H, changing the molecule HY"], "slab": "The slab was cut from the bulk crystal, with 4 bilayers, of which the lowest 2 are held. Its back is bare and relaxed. Here its cell has 64 Zn, 64 O, 2 N and 4 H in all, on 1.34 nm², which makes 0.75 of the added species per nm².", "definition": "A binding energy is the energy that takes one electron out of that atom's core shell, with the other electrons relaxed and the nuclei held, as in the main line of an X-ray photoelectron spectrum (XPS). It counts from the clean face's vacuum level, with the substrate's own lines held where they are on the clean face, as spectra are aligned in practice. A measured spectrum counts from the sample's Fermi level, and so lies several eV lower, so it's the distances between the lines here, the substrate's included, that compare with one. A shift is this line less the other, so that a positive one is a higher binding energy. Its initial-state part is the change in the depth of the shell's Kohn–Sham level without a hole, and its final-state part is the rest, which is negative where the hole is better screened. Satellites, multiplets and vibrations are left out.", "method": "Plane-wave PAW DFT in VASP 6.6.1, in r²SCAN, HSE06 and PBEsol, all on that one structure, with a cutoff of 450 eV, real-space projectors, Gaussian smearing of 0.05 eV, the Γ point, and the Coulomb kernel cut off across the vacuum. The PAW files are Zn, O, N_GW and H. Each energy is the difference of two self-consistent total energies, with and without the hole (ΔSCF). The hole is spherical and has no spin, and the rest of the core is frozen. The runs have no spin. The electron leaves the slab. Our own classical correction turns the thin slab, with a hole in every cell, into a thick solid with one hole. It treats the hole as a charge in a layered dielectric (after Komsa and Pasquarello, Phys. Rev. Lett. 110, 095505, 2013), whose permittivity is the slab's own answer to a field in r²SCAN. With a hole the bands' fillings are held, with few or no empty bands, so VASP's warnings of too few bands and of their order are expected. The energy is minimised until a step gains under 3 meV, or for at most 16 steps (twice, if those still gain over 30), in PBEsol from the ground state's orbitals, and then in each other functional from the last one's. That aims at the state which grows out of the ground state, though where the hole pulls an empty level down, electrons can drift into it. Charges are Bader's, from critic2, and count the hole's own. They're only a rough guide to a shift, since a hole makes its atom's basin swell, and the border between two atoms of one element moves easily. So a species' gain of Bader electrons overstates what the hole draws from the slab, most of all where its atom is bonded to the surface. A bond here is a distance within about 0.4 Å of the sum of two covalent radii.", "scale": "The calculation gives only differences, so each functional is made to match one measured line of each element, which no shift depends on: N 1s at 405.52 eV in NH3 gas (as given by Jana and Herbert, 2023); Zn 2p3/2 at 1021.8 eV from the Fermi level in zinc (as given by the X-Ray Data Booklet), with HSE06 made to match r²SCAN on ZnMe2 gas instead; O 1s at 539.9 eV in H2O gas (as given by Ozaki et al., 2016). ", "known_errors": "Our lab check was on OH, water and small molecules on oxides, half of them on TiO₂. r²SCAN missed 14 measured shifts between two lines of one element in one sample by 0.30 eV on average, or 11% of their mean size (HSE06 by 0.31 eV and PBEsol by 0.29 eV), and by 1.1 at most, and had the right sign in 14 of the 14 of 0.2 eV or more. It missed 4 distances between lines of unlike elements by 0.34 eV on average, or 0.16% (HSE06 by 0.26 eV and PBEsol by 0.53 eV), and by 0.5 at most. That met our own marks. The scale of Zn is set in a metallic crystal, and carries over to other materials less well. On such scales r²SCAN's binding energies of gases were off from measurements by -0.1 to +0.1 eV for Sn, -1.2 to -0.3 eV for Ti, -1.1 to -0.3 eV for Cr, +0.3 to +0.4 eV for Fe and +0.2 to +0.9 eV for Co (at most 0.3%), and no other element was tested. A distance between such a line and another element's has that error too, and shifts between like compounds should be surer. On the molecules by which we chose the PAW files, r²SCAN's shifts differed on average from those of all-electron PySCF, whose whole core relaxes, by 0.04 eV for N (1%; 8 molecules; 0.02 eV in the final-state part alone), 0.14 eV for Zn (6%; 3 molecules; 0.29 eV in the final-state part alone) and 0.03 eV for O (2%; 8 molecules; 0.05 eV in the final-state part alone). In tests on a few insulators and semiconductors, a line moved by 0.03 eV on average and 0.16 at most with the holes twice as far apart, at the same coverage (21 holes, in PBEsol); by 0.03 eV on average and 0.10 at most with a thicker slab (9 holes, in PBEsol); by 0.01 eV on average and 0.08 at most with a finer k-mesh (15 holes, in PBEsol); by 0.03 eV on average and 0.13 at most with a cutoff of 600 eV and exact projectors (9 holes, in r²SCAN). Between our thin slabs of one compound, the distance of the substrate's own lines from each other varies by up to about 0.4 eV (0.7 in SrTiO₃). No shift of a surface species from a free molecule was checked against measurements, and such a one also has the error of the face's vacuum level. The lines are for this coverage, and include the field of the species in the other cells. In three PBEsol tests outside metals, a quarter of the coverage moved a line by 0.14 to 0.37 eV, or 14 to 27% of the species' change to the vacuum level. A line also depends on its structure: bonds 0.02 Å shorter moved one molecule's Hf 4f by 0.22 eV.", "substrate": {"about": "Its own lines are of a hole on one atom near the clean slab's middle, which is only 5 Å under its outermost atoms, moved by their initial-state shifts to the mean of that element's atoms there.", "binding_energy_eV": {"Zn 2p3/2": {"r²SCAN": 1026.1, "HSE06": 1026.16, "PBEsol": 1026.03}, "O 1s": {"r²SCAN": 535.47, "HSE06": 535.37, "PBEsol": 535.62}}, "electronic_permittivity_in_the_slab's_middle_in_r²SCAN": 4.6, "change_of_the_vacuum_level_from_the_clean_face's_in_r²SCAN_eV": -0.53}, "lines": [{"line": "N 1s", "atom": "N1", "which_is": "N in H3N2, bonded to 2 H and N, and to Zn of the surface", "atoms_like_it_with_itself": 1, "bond_lengths_ang": {"H": [1.02, 1.02], "N": [1.47], "surface Zn": [2.05]}, "height_over_the_clean_face's_outermost_heavy_atom_ang": 1.7, "binding_energy_eV": {"r²SCAN": 405.49, "HSE06": 405.51, "PBEsol": 405.56}, "shifts": [{"from": "free N2H4's N bonded to 2 H and N", "eV": {"r²SCAN": -0.47, "HSE06": -0.48, "PBEsol": -0.44}, "initial-state_part_in_r²SCAN_eV": 1.73, "final-state_part_in_r²SCAN_eV": -2.2}], "in_r²SCAN": {"bader_charge_without_and_with_the_hole_e": [-0.89, -1.01], "species'_gain_of_bader_electrons_with_the_hole": 0.31, "correction_for_the_hole's_images_already_included_eV": 2.63}}, {"line": "N 1s", "atom": "N2", "which_is": "N in H3N2, bonded to H and N, and to Zn of the surface", "atoms_like_it_with_itself": 1, "bond_lengths_ang": {"H": [1.02], "N": [1.47], "surface Zn": [1.92]}, "height_over_the_clean_face's_outermost_heavy_atom_ang": 1.8, "binding_energy_eV": {"r²SCAN": 403.38, "HSE06": 403.4, "PBEsol": 403.52}, "shifts": [{"from": "free N2H4's N bonded to 2 H and N", "eV": {"r²SCAN": -2.58, "HSE06": -2.6, "PBEsol": -2.49}, "initial-state_part_in_r²SCAN_eV": -0.17, "final-state_part_in_r²SCAN_eV": -2.41}], "in_r²SCAN": {"bader_charge_without_and_with_the_hole_e": [-0.87, -0.81], "species'_gain_of_bader_electrons_with_the_hole": 0.33, "correction_for_the_hole's_images_already_included_eV": 2.65}}, {"line": "Zn 2p3/2", "atom": "Zn3", "which_is": "surface Zn bonded to 3 O, and to N of the species", "atoms_like_it_with_itself": 2, "bond_lengths_ang": {"O": [1.9, 2.0, 2.01], "species N": [2.05]}, "height_over_the_clean_face's_outermost_heavy_atom_ang": 0.1, "binding_energy_eV": {"r²SCAN": 1026.13, "HSE06": 1026.17, "PBEsol": 1026.11}, "shifts": [{"from": "the substrate's own line", "eV": {"r²SCAN": 0.03, "HSE06": 0.01, "PBEsol": 0.08}, "initial-state_part_in_r²SCAN_eV": -0.09, "final-state_part_in_r²SCAN_eV": 0.12}], "in_r²SCAN": {"bader_charge_without_and_with_the_hole_e": [1.26, 1.84], "range_of_the_like_atoms'_initial-state_shifts_from_this_one_eV": [0.0, 0.31], "correction_for_the_hole's_images_already_included_eV": 2.39}}, {"line": "O 1s", "atom": "O4", "which_is": "surface O bonded to H and 3 Zn", "atoms_like_it_with_itself": 1, "bond_lengths_ang": {"H": [0.97], "Zn": [1.99, 2.01, 2.15]}, "height_over_the_clean_face's_outermost_heavy_atom_ang": 0.0, "binding_energy_eV": {"r²SCAN": 537.28, "HSE06": 537.22, "PBEsol": 537.27}, "shifts": [{"from": "the substrate's own line", "eV": {"r²SCAN": 1.81, "HSE06": 1.85, "PBEsol": 1.66}, "initial-state_part_in_r²SCAN_eV": 0.73, "final-state_part_in_r²SCAN_eV": 1.08}], "in_r²SCAN": {"bader_charge_without_and_with_the_hole_e": [-1.31, null], "correction_for_the_hole's_images_already_included_eV": 2.38}}], "agreement_of_the_functionals": {"shifts_whose_sign_they_agree_on": 3, "shifts_whose_sign_they_disagree_on": 0, "other_shifts_within_0.1_eV_of_zero_in_one_or_more": 1, "their_mean_span": "0.10 eV, or 8% of the shifts' mean size"}, "clean_face's_top_atoms'_binding_energies_in_r²SCAN_eV": ["O bonded to 3 Zn, 0.0 Å deep: 534.74", "Zn bonded to 3 O, 0.3 Å deep: 1026.92", "Zn bonded to 4 O, 0.8 Å deep: 1025.75", "O bonded to 4 Zn, 1.0 Å deep: 535.83"], "structure": {"about": "In Å, with z along the outward normal. The atoms with lines are numbered, and the rest of the species and the slab's nearest atoms follow.", "cell_ang": [[12.903, 0.0, 0.0], [0.0, 10.392, 0.0], [0.0, 0.0, 22.0]], "atoms": ["N1 0.00 0.00 0.00", "N2 1.39 0.46 0.10", "Zn3 -0.83 0.81 -1.69", "O4 2.29 2.68 -1.78", "H 1.84 -0.14 0.78", "H -0.48 0.26 0.86", "H -0.08 -1.02 -0.10", "H 2.20 2.84 -0.83", "O -0.92 2.71 -1.72", "Zn 2.21 0.54 -1.64", "Zn 3.96 3.34 -2.63", "O 0.68 0.14 -2.81", "Zn 0.59 3.28 -2.68", "O -2.47 0.13 -2.62", "O -0.89 -2.47 -1.72", "Zn 0.66 -1.79 -2.65", "O 3.85 0.16 -2.63", "Zn -2.52 3.30 -2.54", "O 3.90 2.71 -4.50", "O 0.70 -5.13 -2.71", "O 0.70 2.73 -4.56", "O 3.89 -5.09 -2.70", "O 2.27 -2.42 -1.78", "O 5.51 2.73 -1.71", "Zn -2.51 -1.83 -2.53", "Zn -2.49 0.74 -4.53", "Zn 0.68 0.76 -4.62", "Zn -4.12 0.92 -2.08", "Zn 2.27 -4.22 -2.15"]}, "run_times": ["the ground state of a slab in VASP, in PBEsol and then r²SCAN and then HSE06, with its answer to a field (134 atoms): 2,277 s on 16 vCPUs (Intel Xeon).", "a core hole of a slab in VASP, in PBEsol and then r²SCAN and then HSE06, 4 runs (134 atoms): 2,002 to 3,065 s each on 16 vCPUs (AMD EPYC)."]}